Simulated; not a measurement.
{"material": "amorphous Ti₃₉Hf₃₁Zr₁₉Nb₁₁ oxide", "nominal_atomic_percent": {"Hf": 10.15, "Nb": 3.6, "O": 67.27, "Ti": 12.77, "Zr": 6.22}, "how_its_cells_were_made": "The learned potential PET-MAD-S 1.6 cooled 6 melts of about 100 atoms (starting temperature 3500 to 4400 K) at 78 to 97 K/ps, with its pressure corrected to DFT's, to 45% of their starting temperature, and then to 300 K in a few ps. VASP, in r²SCAN+rVV10 without spin, then relaxed each glass's atoms and volume at 0 K. Springs kept the hot anions from pairing. So fast a quench leaves more disorder than a real glass has, and the composition may really crystallise or unmix.", "cell": "Number 2 of 6. One cell's values scatter about the glass's.", "atoms_in_the_cell": {"Hf": 10, "Nb": 4, "O": 68, "Ti": 13, "Zr": 6}, "structure": {"method": "A learned potential's quench, last relaxed in r²SCAN+rVV10 by our DFT code.", "cubic_cell_side_angstrom": 10.651, "positions_angstrom": {"Hf": [[6.85, 3.77, 6.61], [8.73, 1.12, 7.32], [6.95, 7.05, 5.38], [9.03, 3.43, 9.22], [4.1, 2.84, 8.13], [1.61, 0.61, 5.55], [4.92, 5.37, 3.5], [10.6, 8.29, 8.86], [7.5, 0.32, 2.08], [4.67, 10.55, 0.04]], "Nb": [[2.55, 1.1, 2.37], [1.3, 5.57, 10.07], [1.54, 4.18, 3.81], [3.91, 3.51, 1.05]], "O": [[10.0, 2.77, 7.45], [3.34, 1.62, 0.6], [3.12, 4.72, 2.73], [0.84, 0.58, 3.57], [5.86, 9.55, 9.36], [10.1, 3.8, 3.49], [2.61, 9.43, 4.67], [4.59, 8.38, 0.51], [10.01, 8.42, 6.96], [1.68, 2.82, 2.42], [7.65, 8.94, 4.95], [1.78, 7.01, 8.75], [10.14, 0.32, 5.96], [6.86, 7.41, 7.35], [2.63, 7.12, 5.82], [7.79, 4.87, 8.47], [9.25, 0.05, 1.02], [0.28, 5.02, 1.08], [7.89, 5.09, 5.46], [2.9, 9.59, 9.79], [2.12, 10.0, 7.1], [9.06, 7.14, 4.81], [2.35, 1.92, 7.11], [5.29, 8.48, 5.31], [0.13, 4.66, 8.89], [7.93, 4.08, 0.29], [8.11, 2.18, 5.58], [4.93, 3.42, 10.01], [0.03, 7.11, 10.58], [5.37, 4.54, 7.79], [4.61, 0.04, 6.08], [4.63, 6.3, 9.29], [3.06, 1.31, 4.33], [5.16, 5.93, 5.55], [0.84, 6.09, 3.54], [8.71, 8.64, 9.34], [1.29, 1.75, 9.44], [5.81, 3.76, 4.33], [2.66, 4.23, 5.26], [2.65, 6.9, 0.46], [9.03, 10.56, 3.63], [4.0, 8.06, 7.73], [4.05, 0.98, 8.93], [0.28, 8.74, 4.34], [9.35, 8.09, 1.98], [3.58, 7.23, 3.27], [1.35, 8.25, 2.18], [7.02, 6.72, 0.29], [7.37, 10.25, 7.09], [9.1, 1.24, 9.27], [2.51, 4.27, 0.02], [6.14, 0.91, 0.83], [1.13, 0.3, 1.16], [4.32, 2.35, 2.6], [0.45, 10.1, 9.26], [10.07, 2.76, 0.37], [6.49, 6.65, 3.31], [8.41, 2.29, 2.53], [0.13, 5.02, 5.74], [2.76, 4.47, 7.94], [8.94, 5.71, 2.44], [6.31, 0.53, 3.97], [5.32, 4.76, 1.48], [5.21, 2.47, 6.5], [7.42, 2.5, 8.06], [6.94, 9.06, 1.96], [3.58, 10.1, 2.0], [0.76, 2.54, 5.14]], "Ti": [[3.66, 9.06, 6.2], [10.57, 6.7, 1.83], [9.48, 5.44, 4.54], [3.57, 7.79, 9.66], [7.52, 7.38, 1.87], [2.24, 0.37, 8.71], [9.51, 9.04, 5.37], [1.93, 7.7, 4.28], [7.18, 8.83, 8.45], [6.25, 10.05, 5.48], [10.56, 0.96, 10.44], [3.23, 8.19, 1.76], [9.18, 3.78, 1.64]], "Zr": [[9.59, 1.83, 4.24], [1.05, 3.69, 6.96], [6.3, 5.12, 9.9], [10.53, 9.81, 2.37], [4.96, 1.96, 4.51], [3.97, 6.03, 7.22]]}}, "density": {"method": "The volume that VASP's r²SCAN+rVV10 gave after the learned potential's quench.", "known_error": "It was 4% from the measured density (root mean square) in 45 oxide glasses and dense films.", "g_per_cm3": 6.07}, "thermal_conductivity": {"method": "Calculated by the harmonic theory of Allen and Feldman, in r²SCAN+rVV10 without spin, by our plane-wave PAW DFT code. That relaxed the cell's atoms again at its volume, to 0.003 eV/Å, and found its force constants by perturbation theory, at 500 eV and Γ. They were interpolated to 4×4×4 wavevectors, with the long-ranged forces of the Born charges. A mode's diffusivity sums its couplings to the others by the heat flux, and we gave that sum's delta function a Gaussian's standard deviation of 1.2 meV, which is four spacings of the lower half of the modes. The modes have Bose–Einstein statistics, and the structure is frozen at every temperature. Anharmonicity, the long free paths of sound waves, any electrons' heat and a film's interfaces are left out.", "known_error": "It usually reads low, and it failed its check on films. For about 55 bulk oxide glasses at room temperature, it gave a median 0.8 of the measured value, and 0.65 to 1.1 for eight in ten. About a quarter of those were measured as diffusivities, which we multiplied by our own heat capacities. For 19 oxide and nitride films the median was 0.8 too, but that range was 0.5 to 1.6, and it predicted the changes between one laboratory's films no better than assuming none. In–Zn and In–Ga–Zn oxides read 0.45 to 0.75, and no oxide of Hf or Zr could be checked. Other temperatures are nearly unchecked, and the cold values can be much lower still, as Si₃N₄'s was at 100 K.", "at_300_k_w_per_m_k": 0.933, "along_x_y_and_z_at_300_k_w_per_m_k": [0.873, 0.947, 0.98], "by_temperature_w_per_m_k": {"100 K": 0.422, "150 K": 0.611, "200 K": 0.754, "250 K": 0.858, "300 K": 0.933, "400 K": 1.03, "500 K": 1.08, "600 K": 1.12}}, "dielectric_response": {"method": "Perturbation theory in r²SCAN+rVV10 by our DFT code, on a shifted 2×2×2 mesh, with the ions' part from the harmonic modes at Γ. One soft mode can dominate that part in a cell.", "known_error": "These weren't themselves checked against measurements. In 356 oxide cells both constants were a median 2% above those of a method in VASP, whose static constant erred by about 25% against measured oxides. That one was 1.6 to 1.8 times too high for five of nine films with much La or Zr, and only 0.4 to 0.6 of the four highest measured constants, those of Nb₂O₅, SrTa₂O₆, LaLuO₃ and a bismuth borate.", "electronic_dielectric_constant": 5.0, "static_dielectric_constant": 24.5, "mean_born_charges_e": {"Hf": 5.31, "Nb": 6.13, "O": -2.57, "Ti": 4.98, "Zr": 5.36}}, "run_times": ["r²SCAN+rVV10 relaxation, perturbation theory with a field and Allen–Feldman sums in our DFT code (101 atoms): 647 s on 16 vCPUs (AMD EPYC)."]}